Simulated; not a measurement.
{"formula": "NaFe(SO4)F", "space_group": "C2/c", "property": "electric field gradients and quadrupole couplings", "method": {"name": "r²SCAN+U (U = 2.5 eV on Fe)", "program": "dft", "known_error": "In our tests on 74 crystals, none a known magnet or with a U, 83 quadrupole couplings lay typically 10% from the measured ones, but small ones can be far off, and in four salts with nearly degenerate d orbitals Fe's Mössbauer splittings were mostly 1.6 to 3 times too large."}, "notes": ["The gradients are for atoms at rest. Vzz is the tensor's principal value of largest size. A coupling is the size of eQVzz/h, for the isotope's tabulated quadrupole moment Q (Stone, IAEA, INDC(NDS)-0833, 2021). A site's number counts its element's sites in the structure's order.", "The gradients are those of the magnetic state, whose order, uneven filling of the orbitals or slight distortion can give a site a gradient or an asymmetry that the structure's symmetry forbids. Where it makes a site's atoms differ, the largest is given. An NQR line leaves out the hyperfine field of that order, which would split it.", "The remaining notes are on the crystal's structure and ground state.", "In our tests on oxides, the gap in r²SCAN with a U missed measured ones by 0.5 eV on average, and was about as often too wide as too narrow.", "r²SCAN+U can choose the wrong magnetic order, or give one to a crystal that really has none."], "caution": "Some of these results are doubtful; see the notes after them.", "structure": {"cell": {"a": 6.648, "b": 8.714, "c": 7.199, "beta": 113.34}, "sites": [["Na", "4e", 0, 0.3389, 0.25], ["Fe", "4a", 0, 0, 0], ["S", "4e", 0, 0.6814, 0.25], ["O", "8f", 0.1107, 0.2208, 0.6495], ["O", "8f", 0.1615, 0.419, 0.9031], ["F", "4e", 0, 0.0881, 0.25]], "relaxed_in": "r²SCAN+U (U = 2.5 eV on Fe)", "starting_structure": "a calculated one from the Materials Project"}, "values": {"sites": {"Na": {"Vzz_1e21_V_per_m2": 1.47, "asymmetry": 0.82, "Vzz_axis": "along c", "isotope": "23Na", "quadrupole_coupling_size_MHz": 3.7, "highest_NQR_line_MHz": 2.05}, "Fe": {"Vzz_1e21_V_per_m2": 15.0, "asymmetry": 0.24}, "S": {"Vzz_1e21_V_per_m2": 0.34, "asymmetry": 0.82, "isotope": "33S", "quadrupole_coupling_size_MHz": 0.576, "highest_NQR_line_MHz": 0.318}, "O1": {"Vzz_1e21_V_per_m2": 14.2, "asymmetry": 0.09, "isotope": "17O", "quadrupole_coupling_size_MHz": 8.77, "highest_NQR_line_MHz": 2.63}, "O2": {"Vzz_1e21_V_per_m2": 14.3, "asymmetry": 0.1, "isotope": "17O", "quadrupole_coupling_size_MHz": 8.84, "highest_NQR_line_MHz": 2.65}, "F": {"Vzz_1e21_V_per_m2": 7.23, "asymmetry": 0.54}}}, "ground_state": {"method": "r²SCAN+U", "program": "dft", "energy_above_hull_meV_per_atom": 0, "magnetic_order": "antiferromagnetic"}, "notes_on_the_results": {"notes": ["Where the asymmetry is near 1, Vzz's sign and axis say little.", "The remaining notes are on the crystal's structure and ground state.", "The electrons with a U may settle in several states, and this is the lowest that a search found in this cell."]}, "run_times": {"this_property": ["r²SCAN+U single point with electric field gradients (32 atoms, 120 k-points, spin-polarised): 30 s on 16 vCPUs (AMD EPYC)."]}}